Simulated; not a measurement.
{"formula": "KCu2VS4", "space_group": "Ama2", "property": "relaxed structure and formation energy", "method": {"name": "r²SCAN", "program": "dft", "known_error": "On compounds other than oxides and halides in our tests, it missed measured formation enthalpies by 0.06 eV per atom and volumes by 1.6% on average. Its competing phases and elements may have used one too. Put on one zero, their energies agreed within 0.13 meV per atom in nine of ten, but about one magnetic run in fifty ended in another state."}, "notes": ["A learned potential took the relaxation's first steps, and DFT finished it. No distortion of lower symmetry was looked for, except any that an order of spins or orbitals brings, so the crystal may be unstable against one.", "The hull is built from a list of measured and predicted phases of these elements, in the same method. Most of those were relaxed by a learned potential and then loosely by DFT, which in a few left the potential's cell as it was.", "In our tests the cohesive energies of 22 transition metals missed by 0.4 eV per atom on average, and a compound carries its elements' errors in proportion.", "A label such as Cu1 counts that element's sites, in the structure's order.", "The formation energy is relative to bcc K, fcc Cu, bcc V and orthorhombic S₈.", "Our list of phases has no other structure of this formula, so none was compared.", "r²SCAN puts Cu's and Ag's filled d levels too high, so such a compound's gap is typically 0.6 to 1.1 eV too narrow, and can close."], "structure": {"cell": {"a": 7.345, "b": 17.975, "c": 5.368}, "sites": [["K", "4b", 0.25, 0.1822, 0], ["Cu", "4a", 0, 0, 0.2585], ["Cu", "4b", 0.25, 0.393, 0.2407], ["V", "4b", 0.25, 0.3906, 0.741], ["S", "4b", 0.25, 0.2938, 0.5049], ["S", "4b", 0.25, 0.4923, 0.5063], ["S", "8c", 0.0072, 0.3915, 0.976]], "relaxed_in": "r²SCAN", "before_relaxation": {"source": "a calculated one from the Materials Project", "space_group": "Ama2", "cell": {"a": 7.435, "b": 18.046, "c": 5.405}, "sites": [["K", "4b", 0.25, 0.1822, 0], ["Cu", "4a", 0, 0, 0.2587], ["Cu", "4b", 0.25, 0.3923, 0.2415], ["V", "4b", 0.25, 0.3907, 0.742], ["S", "4b", 0.25, 0.2934, 0.5071], ["S", "4b", 0.25, 0.4926, 0.5073], ["S", "8c", 0.0083, 0.391, 0.9763]]}}, "values": {"formation_energy_eV_per_atom": -0.969, "energy_above_hull_meV_per_atom": 0, "cohesive_energy_eV_per_atom": 4.11, "band_gap_eV": 1.25, "gap_is_direct": false, "least_direct_gap_eV": 1.35, "density_g_per_cm3": 3.24, "volume_Å3_per_atom": 22.15, "magnetic_order": "none", "dimensions_of_bonding": 3, "is_polar": true, "nearest_neighbours_Å": {"V–S": 2.15, "Cu–S": 2.27, "K–S": 3.33}, "neighbours": {"K": "9 S at 3.33 to 3.70 Å [2 more S at 4.17 Å]", "Cu1 and Cu2": "4 S at 2.27 to 2.29 Å and 2 V at 2.68 to 2.69 Å [CuS₄ tetrahedron, angles 103 to 118°]", "V": "4 S (1 at 2.15, 2 at 2.18 and 1 at 2.22 Å) and 4 Cu (1 at 2.68 and 3 at 2.69 Å) [VS₄ tetrahedron]", "S1": "1 V at 2.15 Å, 1 Cu at 2.28 Å (V–S–Cu 75°) and 4 K (1 at 3.33, 1 at 3.37 and 2 at 3.70 Å)", "S2": "1 V at 2.22 Å, 3 Cu at 2.29 Å and 1 K at 3.41 Å", "S3": "1 V at 2.18 Å, 2 Cu at 2.27 and 2.28 Å and 2 K at 3.44 and 3.64 Å"}, "shortest_distances_of_other_pairs_Å": {"Cu–Cu": 3.67, "K–V": 4.0}, "lowest_mixture_of_other_formulas": [{"formula": "K3Cu3V2S8", "space_group": "C2/c", "share_of_atoms": 0.667, "formation_energy_eV_per_atom": -1.088, "structure_is_by_analogy": true}, {"formula": "Cu3VS4", "space_group": "P-43m", "share_of_atoms": 0.333, "formation_energy_eV_per_atom": -0.718, "structure_is_from": "the Materials Project"}], "energy_above_that_mixture_meV_per_atom": -4}, "notes_on_the_results": {"notes": ["Through its 4 S, Cu1 shares edges with 2 V, and corners with 6 Cu (Cu–S–Cu 107 to 115°). Through its 4 S, Cu2 shares edges with 2 V, and corners with 4 Cu (Cu–S–Cu 109 to 115°). Through its 4 S, V shares edges with 4 Cu. That count leaves out K.", "The relaxed crystal is itself among the listed phases, one from the Materials Project, and the Materials Project or the COD lists a sample in its space group.", "No moments survive from a start with parallel spins.", "The band gap is indirect, from the zone-boundary point k = (0, 0.5, 0.5) to Γ. The least direct gap lies at the zone-boundary point k = (0, 0.5, 0.5). Here k is in the reciprocal axes of the conventional cell."]}, "run_times": {"relaxation_and_ground_state": ["r²SCAN single point, 2 runs (16 atoms): 35 s (36 k-points, spin-polarised) and 39 s (135 k-points) on 4 vCPUs (AMD EPYC).", "r²SCAN relaxation (16 atoms, 36 k-points, 5 steps): 38 s on 4 vCPUs (AMD EPYC).", "r²SCAN single point with band energies (16 atoms, 36 k-points, bands at 63 k-points): 16 s on 16 vCPUs (AMD EPYC).", "r²SCAN single point with band energies (16 atoms, 36 k-points, bands at 21 k-points): 35 s on 4 vCPUs (AMD EPYC).", "Together these used 14 vCPU-minutes."]}}